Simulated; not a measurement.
{"formula": "Ru2TiGe", "space_group": "Fm-3m", "property": "vacancy", "of": {"defect": "Ge vacancy", "charge": 0}, "method": {"name": "r²SCAN supercell, relaxed in a fixed cell", "program": "dft", "known_error": "In 25 pure metals the vacancy's energy was 0.3 eV from the measured one on average and up to 1.1 eV off, and five vacancies other than O's in compounds with a gap were 0.2 to 1.1 eV too low; no alloy or metallic compound was checked, and of magnetic compounds only two oxides, whose O vacancies were 0.3 and 0.9 eV too high."}, "notes": ["Only the neutral defect was calculated, though in a crystal with a gap a charged one may cost less.", "The remaining notes are on the crystal's structure and ground state.", "In an intermetallic compound, boride, carbide or silicide of a transition metal, the gap in r²SCAN can be too wide as well as too narrow."], "values": {"formation_energy_with_its_atom_put_in_its_element_eV": null, "element_as": null, "change_of_net_moment_muB": null}, "structure": {"cell": {"a": 6.039}, "sites": [["Ru", "8c", 0.25, 0.25, 0.25], ["Ti", "4a", 0, 0, 0], ["Ge", "4b", 0.5, 0.5, 0.5]], "relaxed_in": "r²SCAN", "starting_structure": "a calculated one from the Materials Cloud three-dimensional crystals database, as copied in the data set Massive Atomic Diversity"}, "ground_state": {"method": "r²SCAN", "program": "dft", "energy_above_hull_meV_per_atom": 0, "magnetic_order": "none"}, "notes_on_the_results": {"notes": ["Its energy isn't settled. The electrons or holes that it frees crowd the bands of so small a supercell, which can make its energy far too high. In a supercell of 64 atoms that repeats every 10.5 Å, the calculation gave 1.78 eV for the vacancy, against Ge (space group Fd-3m). That is after 2.89 eV was taken off, by an estimate, for electrons or holes that crowd the bands. A lone vacancy's energy in this crystal may be very different, so nothing here counts as a value. A learned potential (PET-OMat) gave DFT its first guess."]}, "run_times": {"this_property": ["The learned potential PET-OMat, relaxations of a supercell with a vacancy (63 atoms, 1 defect position): 28 s on 16 vCPUs (AMD EPYC).", "r²SCAN relaxation in a fixed cell, 4 runs (3×3×3 k-mesh): from 8 s (64 atoms, 3 steps) to 3.5 min (63 atoms, spin-polarised, 5 steps) on 16 vCPUs, summing to 5.1 min.", "r²SCAN single point, 6 runs (63 atoms): from 12 s (3×3×3 k-mesh) to 4.4 min (6×6×6 k-mesh) on 16 vCPUs (Intel Xeon), summing to 8.6 min.", "r²SCAN single point, 2 runs (4 atoms): 5 s (432 k-points) and 9 s (3,456 k-points) on 4 vCPUs (Intel Xeon).", "Together these used 3.8 vCPU-hours.", "Its runs, timed or not, include those on the perfect crystal, but not any shared ones behind its element's energy."]}}